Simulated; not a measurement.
{"material": "TiPt₈ on Si(001)", "family": "metallic compounds on silicon and germanium", "design": {"semiconductor": "Si", "face": "(001)", "contact": "TiPt8"}, "name": "TiPt₈ on Si(001)", "semiconductor": "Si", "semiconductor_face": "(001)", "contact": "TiPt8", "contact_structure": "relaxed from COD 1522696", "contact_space_group": "I4/mmm", "spin": "none, so any magnetic order is left out", "terminating_element": null, "segregated_element": null, "method": "Periodic cells of alternating semiconductor and contact, each with two interfaces and its own orientation of the contact, which takes the strain. The learned potential PET-MAD chose each cell's endings and arrangement. Our DFT code then relaxed all but the semiconductor's middle in r²SCAN (PAW, 480 eV). A barrier joins r²SCAN's Fermi level to the bulk's HSE06 band edges through the electrostatic potential in that middle, with spin–orbit coupling in the valence edge. It and the interface energy are means of the cell's two interfaces. The interface energy is against the bulk semiconductor and the strained contact, whose strain energy is the learned potential's, at the chemical potentials given, which are in the middle of any range that is left free, and against the pure element for any added atoms. That with no reservoir has each cell at the potentials that favour it least, of those that the two crystals allow. A relaxation has settled once its forces are under 0.12 eV/Å and the next step promises under 0.03 eV, or once they are under 0.35 eV/Å and two steps have gained under 0.03 eV.", "check_against_measurements": {"summary": "This method failed its comparison with measurements on such contacts. Against published barriers of 12 compound contacts on Si and Ge, half of them sputtered nitrides and most with one reading, it was 0.30 eV off (root mean square). The difference between two contacts was 0.36 eV off, which is worse than the 0.26 eV of predicting none, and had the right sign in only 7 of 18 pairs that differ by 0.2 eV or more. Three of the nitrides, including the worst miss, had an amorphous layer at the interface, which the calculation lacks, but it fails without them too. SiGe and interface energies are unchecked. So these values are this method's, and aren't known to be a real contact's.", "properties": {}}, "notes": ["every interface is clean and at 0 K; the search lets the outer 3 to 4 Å of each crystal mix, which for a reactive metal can take up most or all of the contact, as that may be only 11 Å thick", "the search is short and can miss the lowest arrangement, and the barriers have no image lowering or band bending", "the k-mesh is shifted to leave out the zone's centre, so states at a band's very edge aren't sampled; a negative barrier means that the Fermi level lies in the band, and its size is rough", "VASP supplied the band edges' small steps from the k-mesh to the true extrema, and the spin–orbit shift"], "caution": "Some of these results are doubtful; see the notes after them.", "electron_barrier_eV": 0.57, "hole_barrier_eV": 0.55, "hse06_band_gap_eV": 1.12, "interface_energy_J_per_m2": -1.69, "interface_energy_with_no_reservoir_J_per_m2": -1.36, "values_are": "means over the cells", "cells_without_a_result": 0, "barrier_standard_error_eV": 0.13, "barrier_standard_error_is": "from the difference between a cell's two interfaces", "chemical_potentials_against_the_elements_eV": {"Si": 0.0, "Ti": -2.2, "Pt": -0.28}, "cells": [{"contact_face": "(101)", "contact_strains_percent": [3.0, -6.7], "area_angstrom2": 74.0, "formula": "Pt60Si90Ti6", "electron_barrier_eV": 0.51, "hole_barrier_eV": 0.61, "interface_energy_J_per_m2": -1.92, "rough_electron_barriers_at_the_semiconductors_upper_and_lower_faces_from_the_field_in_its_middle_eV": [0.75, 0.27], "depth_of_the_deepest_atom_whose_bonding_differs_from_the_bulks_angstrom": 4.3, "k_mesh": [4, 4, 1], "largest_force_eV_per_angstrom": 0.089, "relaxation_settled": true, "thickest_mixed_layer_angstrom": 5.3, "contact_atoms": 66, "contact_atoms_over_3.6_angstrom_from_the_semiconductors": 17, "structure_from_the_learned_potential": {"lattice_angstrom": [[3.846, 7.693, 0.0], [-7.693, 3.846, 0.0], [1.603, -2.115, 36.805]], "species": ["Ti", "Ti", "Pt", "Pt", "Pt", "Pt", "Si", "Si", "Si", "Si", "Pt", "Pt", "Pt", "Si", "Pt", "Si", "Pt", "Pt", "Pt", "Si", "Pt", "Si", "Si", "Pt", "Pt", "Si", "Pt", "Si", "Si", "Si", "Si", "Si", "Si", "Si", "Si", "Si", "Si", "Si", "Si", "Si", "Si", "Si", "Si", "Si", "Si", "Si", "Si", "Si", "Si", "Si", "Si", "Si", "Si", "Si", "Si", "Si", "Si", "Si", "Si", "Si", "Si", "Si", "Si", "Si", "Si", "Si", "Si", "Si", "Si", "Si", "Si", "Si", "Si", "Si", "Si", "Si", "Si", "Si", "Si", "Si", "Si", "Si", "Si", "Si", "Si", "Si", "Si", "Si", "Si", "Si", "Si", "Si", "Si", "Si", "Si", "Pt", "Pt", "Si", "Pt", "Si", "Pt", "Pt", "Pt", "Si", "Si", "Si", "Si", "Pt", "Pt", "Pt", "Si", "Pt", "Pt", "Pt", "Pt", "Pt", "Si", "Si", "Si", "Si", "Si", "Pt", "Pt", "Pt", "Ti", "Ti", "Pt", "Pt", "Pt", "Pt", "Pt", "Pt", "Pt", "Pt", "Pt", "Pt", "Pt", "Pt", "Ti", "Ti", "Pt", "Pt", "Pt", "Pt", "Pt", "Pt", "Pt", "Pt", "Pt", "Pt", "Pt", "Pt", "Pt", "Pt", "Pt", "Pt"], "cartesian_positions_angstrom": [[-6.172, 4.814, -14.606], [-0.45, 6.802, -14.493], [-4.945, 7.401, -14.175], [-1.731, 4.363, -14.081], [-2.838, 1.574, -13.786], [-3.462, 10.077, -13.76], [2.018, 7.047, -13.425], [-3.865, 5.437, -13.377], [-0.509, 2.455, -13.394], [-1.155, 9.512, -12.811], [-2.615, 7.612, -12.633], [0.708, 4.771, -12.695], [-6.084, 5.746, -12.197], [-1.673, 5.433, -12.007], [0.09, 7.341, -11.853], [-6.994, 3.637, -11.767], [-1.112, 1.493, -11.224], [2.678, 6.189, -11.156], [-4.77, 3.436, -10.933], [-3.442, 8.439, -10.512], [-3.75, 6.123, -10.489], [0.492, 9.296, -10.472], [0.25, 5.283, -10.324], [-1.922, 3.965, -10.114], [0.789, 2.916, -9.556], [-1.766, 9.432, -9.112], [-0.139, 7.419, -9.004], [2.064, 5.966, -8.846], [-1.211, 1.981, -8.794], [-5.406, 5.114, -9.206], [-2.151, 5.918, -8.74], [1.799, 3.954, -7.644], [2.005, 7.84, -7.484], [-5.717, 3.575, -7.514], [-1.955, 3.896, -7.462], [-1.95, 7.773, -7.337], [0.041, 7.706, -6.091], [-3.85, 3.803, -6.123], [-3.978, 7.676, -6.172], [-7.623, 3.834, -6.118], [-0.006, 3.893, -6.132], [0.0, 9.616, -4.76], [-3.846, 5.77, -4.76], [-3.846, 9.616, -4.76], [0.0, 1.923, -4.76], [0.0, 5.77, -4.76], [1.923, 5.77, -3.4], [-1.923, 1.923, -3.4], [-1.923, 5.77, -3.4], [-1.923, 9.616, -3.4], [-5.77, 5.77, -3.4], [1.923, 7.693, -2.04], [-1.923, 3.846, -2.04], [-1.923, 7.693, -2.04], [-5.77, 3.846, -2.04], [-5.77, 7.693, -2.04], [-3.846, 7.693, -0.68], [-7.693, 3.846, -0.68], [0.0, 3.846, -0.68], [0.0, 7.693, -0.68], [-3.846, 3.846, -0.68], [-3.846, 9.616, 0.68], [0.0, 1.923, 0.68], [0.0, 5.77, 0.68], [0.0, 9.616, 0.68], [-3.846, 5.77, 0.68], [-1.923, 5.77, 2.04], [-1.923, 9.616, 2.04], [-5.77, 5.77, 2.04], [1.923, 5.77, 2.04], [-1.923, 1.923, 2.04], [-1.923, 7.693, 3.4], [-5.77, 3.846, 3.4], [-5.77, 7.693, 3.4], [1.923, 7.693, 3.4], [-1.923, 3.846, 3.4], [0.0, 3.846, 4.76], [0.0, 7.693, 4.76], [-3.846, 3.846, 4.76], [-3.846, 7.693, 4.76], [-3.846, 11.539, 4.76], [-0.049, 5.764, 6.117], [-0.063, 9.623, 6.097], [-3.825, 5.786, 6.167], [-3.831, 9.619, 6.174], [0.019, 1.9, 6.09], [-1.945, 2.022, 7.331], [-5.777, 5.649, 7.501], [1.874, 5.766, 7.481], [-1.891, 9.466, 7.564], [-1.9, 5.918, 7.576], [1.094, 7.718, 8.688], [1.686, 3.765, 8.781], [-5.576, 3.698, 8.888], [-1.901, 3.977, 8.896], [-1.508, 7.673, 9.14], [-1.212, 1.717, 9.594], [-3.819, 7.697, 9.738], [2.329, 5.807, 10.112], [-3.711, 11.338, 10.19], [-3.724, 3.473, 10.348], [0.023, 4.007, 10.424], [0.655, 8.134, 11.022], [-0.684, 6.168, 11.026], [-4.08, 5.548, 11.211], [-1.253, 9.48, 11.602], [-0.066, 1.802, 11.677], [-2.805, 7.614, 11.925], [-5.785, 6.758, 12.346], [-5.794, 3.933, 12.434], [-4.688, 8.934, 12.421], [3.017, 7.391, 12.668], [-2.156, 5.021, 12.68], [-1.978, 2.171, 12.992], [0.624, 5.48, 13.032], [-0.591, 8.039, 13.51], [-4.311, 5.236, 13.995], [-0.356, 3.56, 14.02], [-4.759, 2.637, 14.234], [-2.846, 8.218, 14.331], [1.522, 7.81, 14.491], [-4.783, 9.459, 14.854], [-6.042, 6.631, 15.092], [-2.791, 3.604, 15.14], [-7.228, 4.271, 15.125], [-1.441, 6.026, 15.279], [-3.601, 7.098, 16.208], [-1.669, 1.359, 16.339], [-0.389, 3.964, 16.385], [-2.265, 9.761, 16.083], [-4.941, 4.528, 16.406], [0.814, 6.476, 16.349], [-2.454, 5.062, 17.613], [3.346, 6.939, 17.524], [-1.269, 7.535, 17.564], [0.7, 1.722, 17.634], [1.993, 4.376, 17.647], [-3.837, 2.409, 17.64], [-0.147, 5.46, 18.892], [-5.92, 3.481, 18.884], [-1.404, 2.895, 18.849], [-3.318, 8.701, 18.83], [1.112, 7.896, 18.826], [-4.631, 6.031, 18.857], [-2.212, 6.51, 20.072], [-0.344, 0.645, 20.028], [0.94, 3.336, 20.064], [-0.958, 9.034, 20.037], [-3.58, 3.862, 20.058], [2.173, 5.816, 20.101], [-1.138, 4.418, 21.355], [-3.049, 10.064, 21.456], [0.164, 6.936, 21.549], [-5.687, 4.935, 21.327], [-4.365, 7.528, 21.397], [-2.432, 1.735, 21.472]]}, "structure_relaxed_in_r2scan": {"lattice_angstrom": [[3.846, 7.693, 0.0], [-7.693, 3.846, 0.0], [1.613, -2.174, 36.739]], "species": ["Ti", "Ti", "Pt", "Pt", "Pt", "Pt", "Si", "Si", "Si", "Si", "Pt", "Pt", "Pt", "Si", "Pt", "Si", "Pt", "Pt", "Pt", "Si", "Pt", "Si", "Si", "Pt", "Pt", "Si", "Pt", "Si", "Si", "Si", "Si", "Si", "Si", "Si", "Si", "Si", "Si", "Si", "Si", "Si", "Si", "Si", "Si", "Si", "Si", "Si", "Si", "Si", "Si", "Si", "Si", "Si", "Si", "Si", "Si", "Si", "Si", "Si", "Si", "Si", "Si", "Si", "Si", "Si", "Si", "Si", "Si", "Si", "Si", "Si", "Si", "Si", "Si", "Si", "Si", "Si", "Si", "Si", "Si", "Si", "Si", "Si", "Si", "Si", "Si", "Si", "Si", "Si", "Si", "Si", "Si", "Si", "Si", "Si", "Si", "Pt", "Pt", "Si", "Pt", "Si", "Pt", "Pt", "Pt", "Si", "Si", "Si", "Si", "Pt", "Pt", "Pt", "Si", "Pt", "Pt", "Pt", "Pt", "Pt", "Si", "Si", "Si", "Si", "Si", "Pt", "Pt", "Pt", "Ti", "Ti", "Pt", "Pt", "Pt", "Pt", "Pt", "Pt", "Pt", "Pt", "Pt", "Pt", "Pt", "Pt", "Ti", "Ti", "Pt", "Pt", "Pt", "Pt", "Pt", "Pt", "Pt", "Pt", "Pt", "Pt", "Pt", "Pt", "Pt", "Pt", "Pt", "Pt"], "cartesian_positions_angstrom": [[-6.175, 4.839, -14.562], [-0.463, 6.808, -14.456], [-4.975, 7.411, -14.155], [-1.765, 4.363, -14.058], [-2.843, 1.602, -13.736], [-3.498, 10.117, -13.712], [1.978, 7.078, -13.395], [-3.87, 5.444, -13.394], [-0.458, 2.513, -13.333], [-1.152, 9.54, -12.734], [-2.633, 7.659, -12.647], [0.691, 4.814, -12.735], [-6.03, 5.731, -12.153], [-1.677, 5.48, -12.012], [0.1, 7.362, -11.795], [-6.996, 3.649, -11.737], [-1.141, 1.469, -11.261], [2.669, 6.178, -11.156], [-4.786, 3.453, -10.867], [-3.433, 8.459, -10.494], [-3.685, 6.142, -10.449], [0.489, 9.333, -10.417], [0.269, 5.253, -10.369], [-1.892, 3.976, -10.12], [0.698, 2.941, -9.533], [-1.797, 9.459, -9.059], [-0.154, 7.422, -8.982], [2.048, 5.996, -8.847], [-1.282, 1.951, -8.815], [-5.386, 5.233, -9.184], [-2.144, 5.913, -8.691], [1.788, 3.978, -7.665], [2.0, 7.847, -7.458], [-5.722, 3.649, -7.53], [-1.955, 3.898, -7.468], [-1.935, 7.812, -7.306], [0.045, 7.707, -6.072], [-3.855, 3.807, -6.121], [-3.992, 7.664, -6.18], [-7.626, 3.836, -6.109], [-0.006, 3.89, -6.133], [0.0, 9.616, -4.76], [-3.846, 5.77, -4.76], [-3.846, 9.616, -4.76], [0.0, 1.923, -4.76], [0.0, 5.77, -4.76], [1.923, 5.77, -3.4], [-1.923, 1.923, -3.4], [-1.923, 5.77, -3.4], [-1.923, 9.616, -3.4], [-5.77, 5.77, -3.4], [1.923, 7.693, -2.04], [-1.923, 3.846, -2.04], [-1.923, 7.693, -2.04], [-5.77, 3.846, -2.04], [-5.77, 7.693, -2.04], [-3.846, 7.693, -0.68], [-7.693, 3.846, -0.68], [0.0, 3.846, -0.68], [0.0, 7.693, -0.68], [-3.846, 3.846, -0.68], [-3.846, 9.616, 0.68], [0.0, 1.923, 0.68], [0.0, 5.77, 0.68], [0.0, 9.616, 0.68], [-3.846, 5.77, 0.68], [-1.923, 5.77, 2.04], [-1.923, 9.616, 2.04], [-5.77, 5.77, 2.04], [1.923, 5.77, 2.04], [-1.923, 1.923, 2.04], [-1.923, 7.693, 3.4], [-5.77, 3.846, 3.4], [-5.77, 7.693, 3.4], [1.923, 7.693, 3.4], [-1.923, 3.846, 3.4], [0.0, 3.846, 4.76], [0.0, 7.693, 4.76], [-3.846, 3.846, 4.76], [-3.846, 7.693, 4.76], [-3.846, 11.539, 4.76], [-0.057, 5.766, 6.11], [-0.066, 9.635, 6.102], [-3.812, 5.796, 6.157], [-3.844, 9.63, 6.169], [0.017, 1.898, 6.088], [-1.947, 1.978, 7.353], [-5.77, 5.701, 7.47], [1.86, 5.77, 7.475], [-1.909, 9.512, 7.555], [-1.892, 5.909, 7.57], [1.058, 7.758, 8.642], [1.78, 3.792, 8.773], [-5.578, 3.773, 8.806], [-1.851, 4.006, 8.926], [-1.492, 7.7, 9.128], [-1.164, 1.741, 9.624], [-3.774, 8.097, 9.634], [2.353, 6.007, 10.129], [-3.617, 11.424, 10.235], [-3.743, 3.417, 10.259], [0.074, 4.051, 10.403], [0.665, 8.201, 10.993], [-0.671, 6.205, 10.992], [-3.996, 5.302, 11.468], [-1.3, 9.424, 11.528], [-0.049, 1.847, 11.745], [-2.873, 7.509, 11.78], [-5.689, 6.711, 12.256], [-5.772, 3.849, 12.432], [-4.686, 8.933, 12.34], [3.042, 7.403, 12.749], [-2.045, 5.052, 12.824], [-2.013, 2.151, 13.015], [0.707, 5.431, 12.973], [-0.656, 7.955, 13.424], [-4.264, 5.217, 14.111], [-0.406, 3.585, 14.039], [-4.716, 2.554, 14.199], [-2.883, 8.135, 14.249], [1.436, 7.779, 14.469], [-4.801, 9.395, 14.84], [-6.134, 6.526, 15.008], [-2.796, 3.556, 15.201], [-7.3, 4.187, 15.189], [-1.356, 6.05, 15.371], [-3.661, 7.002, 16.109], [-1.697, 1.298, 16.341], [-0.369, 3.903, 16.418], [-2.267, 9.678, 15.996], [-4.976, 4.471, 16.416], [0.862, 6.459, 16.39], [-2.457, 5.035, 17.599], [3.378, 6.876, 17.508], [-1.303, 7.535, 17.537], [0.689, 1.675, 17.645], [2.028, 4.358, 17.646], [-3.884, 2.354, 17.632], [-0.151, 5.42, 18.828], [-5.927, 3.436, 18.917], [-1.426, 2.843, 18.838], [-3.33, 8.663, 18.858], [1.108, 7.87, 18.814], [-4.612, 5.999, 18.84], [-2.172, 6.465, 20.058], [-0.349, 0.562, 19.99], [0.944, 3.31, 20.018], [-0.96, 8.978, 20.031], [-3.587, 3.806, 20.031], [2.129, 5.795, 20.118], [-1.129, 4.376, 21.315], [-3.044, 10.019, 21.446], [0.163, 6.917, 21.613], [-5.698, 4.898, 21.281], [-4.358, 7.488, 21.354], [-2.443, 1.68, 21.415]]}}, {"contact_face": "(110)", "contact_strains_percent": [3.7, 3.0], "area_angstrom2": 74.0, "formula": "Pt58Si91Ti6", "electron_barrier_eV": 0.62, "hole_barrier_eV": 0.49, "interface_energy_J_per_m2": -1.46, "rough_electron_barriers_at_the_semiconductors_upper_and_lower_faces_from_the_field_in_its_middle_eV": [0.51, 0.74], "k_mesh": [4, 4, 1], "largest_force_eV_per_angstrom": 0.09, "relaxation_settled": true, "thickest_mixed_layer_angstrom": 3.4, "contact_atoms": 64, "contact_atoms_over_3.6_angstrom_from_the_semiconductors": 19, "structure_from_the_learned_potential": {"lattice_angstrom": [[3.846, 7.693, 0.0], [-7.693, 3.846, 0.0], [0.562, 4.528, 37.343]], "species": ["Pt", "Pt", "Pt", "Pt", "Pt", "Pt", "Pt", "Pt", "Pt", "Si", "Si", "Si", "Si", "Si", "Si", "Pt", "Pt", "Pt", "Pt", "Pt", "Pt", "Pt", "Pt", "Si", "Si", "Si", "Pt", "Si", "Pt", "Si", "Si", "Si", "Si", "Si", "Si", "Si", "Si", "Si", "Si", "Si", "Si", "Si", "Si", "Si", "Si", "Si", "Si", "Si", "Si", "Si", "Si", "Si", "Si", "Si", "Si", "Si", "Si", "Si", "Si", "Si", "Si", "Si", "Si", "Si", "Si", "Si", "Si", "Si", "Si", "Si", "Si", "Si", "Si", "Si", "Si", "Si", "Si", "Si", "Si", "Si", "Si", "Si", "Si", "Si", "Si", "Si", "Si", "Si", "Si", "Si", "Si", "Si", "Si", "Si", "Si", "Si", "Si", "Si", "Si", "Si", "Pt", "Si", "Si", "Si", "Pt", "Pt", "Pt", "Si", "Pt", "Pt", "Si", "Pt", "Pt", "Pt", "Si", "Si", "Si", "Si", "Si", "Pt", "Pt", "Pt", "Pt", "Pt", "Pt", "Ti", "Ti", "Ti", "Pt", "Pt", "Pt", "Pt", "Pt", "Pt", "Pt", "Pt", "Pt", "Pt", "Pt", "Pt", "Pt", "Pt", "Pt", "Pt", "Pt", "Pt", "Ti", "Ti", "Ti", "Pt", "Pt", "Pt", "Pt", "Pt", "Pt"], "cartesian_positions_angstrom": [[-0.701, 4.316, -15.097], [-1.896, 1.801, -14.984], [0.506, 6.906, -14.941], [-4.364, 3.111, -14.89], [-1.928, 8.226, -14.875], [-4.455, 9.516, -14.794], [-5.793, 6.873, -14.749], [-7.09, 4.386, -14.725], [-3.161, 5.632, -14.689], [2.332, 7.592, -13.584], [-2.35, 10.174, -13.543], [-3.926, 7.607, -13.459], [-1.062, 5.722, -13.254], [1.001, 1.904, -12.821], [-3.503, 4.056, -12.786], [1.268, 5.335, -12.774], [0.398, 9.336, -12.683], [-1.102, 3.3, -12.56], [-1.879, 7.472, -12.008], [2.127, 7.663, -11.293], [-1.861, 10.077, -11.239], [-5.052, 5.012, -11.189], [-4.702, 7.776, -11.195], [0.468, 4.076, -10.876], [-3.092, 6.093, -10.564], [-4.039, 9.931, -10.403], [0.012, 1.836, -10.409], [0.036, 8.804, -10.313], [-0.016, 6.264, -10.212], [-1.879, 1.818, -8.978], [-5.897, 5.708, -8.93], [-1.978, 9.662, -8.854], [1.847, 5.82, -8.83], [-1.741, 5.772, -8.723], [-5.752, 7.656, -7.552], [-1.927, 3.758, -7.536], [-1.961, 7.739, -7.479], [-5.734, 3.851, -7.475], [1.946, 7.723, -7.431], [-0.009, 7.709, -6.117], [-3.818, 3.844, -6.126], [-3.876, 7.698, -6.125], [-7.666, 3.851, -6.107], [0.008, 3.823, -6.16], [0.0, 9.616, -4.76], [-3.846, 5.77, -4.76], [-3.846, 9.616, -4.76], [0.0, 1.923, -4.76], [0.0, 5.77, -4.76], [1.923, 5.77, -3.4], [-1.923, 1.923, -3.4], [-1.923, 5.77, -3.4], [-1.923, 9.616, -3.4], [-5.77, 5.77, -3.4], [1.923, 7.693, -2.04], [-1.923, 3.846, -2.04], [-1.923, 7.693, -2.04], [-5.77, 3.846, -2.04], [-5.77, 7.693, -2.04], [-3.846, 7.693, -0.68], [-7.693, 3.846, -0.68], [0.0, 3.846, -0.68], [0.0, 7.693, -0.68], [-3.846, 3.846, -0.68], [-3.846, 9.616, 0.68], [0.0, 1.923, 0.68], [0.0, 5.77, 0.68], [0.0, 9.616, 0.68], [-3.846, 5.77, 0.68], [-1.923, 5.77, 2.04], [-1.923, 9.616, 2.04], [-5.77, 5.77, 2.04], [1.923, 5.77, 2.04], [-1.923, 1.923, 2.04], [-1.923, 7.693, 3.4], [-5.77, 3.846, 3.4], [-5.77, 7.693, 3.4], [1.923, 7.693, 3.4], [-1.923, 3.846, 3.4], [0.0, 3.846, 4.76], [0.0, 7.693, 4.76], [-3.846, 3.846, 4.76], [-3.846, 7.693, 4.76], [-3.846, 11.539, 4.76], [-0.032, 5.749, 6.116], [0.099, 9.62, 6.138], [-3.889, 5.776, 6.151], [-3.813, 9.632, 6.102], [-0.045, 1.917, 6.133], [1.922, 5.753, 7.392], [-1.84, 9.74, 7.402], [-5.852, 5.919, 7.482], [-1.953, 5.645, 7.509], [-1.874, 1.776, 7.616], [-1.86, 7.705, 8.587], [1.676, 4.005, 8.899], [-5.71, 4.05, 8.902], [1.951, 7.451, 9.021], [-2.103, 4.545, 9.652], [-3.902, 7.363, 9.781], [-1.767, 2.177, 9.977], [-3.553, 10.548, 10.022], [-0.026, 6.878, 10.315], [-4.034, 2.724, 10.425], [-1.922, 8.823, 10.688], [-0.015, 4.491, 10.668], [-4.246, 5.121, 10.667], [0.572, 1.754, 10.782], [2.834, 7.659, 11.701], [-3.898, 7.498, 12.185], [-2.529, 1.795, 12.497], [-4.737, 3.048, 12.699], [1.287, 2.836, 12.732], [0.321, 7.182, 12.716], [-1.868, 8.324, 13.052], [-0.5, 4.549, 13.023], [-3.523, 5.284, 13.11], [-4.704, 9.578, 13.18], [-6.903, 4.275, 13.221], [-2.356, 3.459, 14.244], [-1.61, 6.294, 14.484], [2.536, 7.813, 14.557], [-2.708, 9.959, 14.673], [1.232, 5.042, 14.644], [-5.2, 5.052, 14.766], [-4.035, 7.538, 14.974], [-0.005, 2.49, 14.98], [-0.086, 8.862, 14.981], [-5.874, 6.956, 16.662], [-2.014, 8.158, 16.591], [-2.013, 1.864, 16.557], [-3.28, 5.66, 16.621], [0.561, 6.971, 16.571], [-7.171, 4.393, 16.654], [-4.586, 9.505, 16.641], [-4.547, 3.072, 16.6], [-0.743, 4.384, 16.583], [-2.634, 3.712, 18.598], [1.201, 4.996, 18.618], [-2.673, 10.12, 18.596], [2.469, 7.61, 18.638], [-5.234, 5.036, 18.625], [-1.371, 6.311, 18.598], [-3.941, 7.599, 18.648], [-0.072, 8.857, 18.57], [-0.109, 2.454, 18.656], [-1.968, 8.251, 20.346], [-2.062, 1.816, 20.433], [-5.858, 6.921, 20.445], [-3.329, 5.727, 20.479], [0.56, 6.974, 20.462], [-7.206, 4.448, 20.53], [-4.555, 9.434, 20.548], [-4.601, 3.048, 20.414], [-0.699, 4.297, 20.494]]}, "structure_relaxed_in_r2scan": {"lattice_angstrom": [[3.846, 7.693, 0.0], [-7.693, 3.846, 0.0], [0.59, 4.543, 37.247]], "species": ["Pt", "Pt", "Pt", "Pt", "Pt", "Pt", "Pt", "Pt", "Pt", "Si", "Si", "Si", "Si", "Si", "Si", "Pt", "Pt", "Pt", "Pt", "Pt", "Pt", "Pt", "Pt", "Si", "Si", "Si", "Pt", "Si", "Pt", "Si", "Si", "Si", "Si", "Si", "Si", "Si", "Si", "Si", "Si", "Si", "Si", "Si", "Si", "Si", "Si", "Si", "Si", "Si", "Si", "Si", "Si", "Si", "Si", "Si", "Si", "Si", "Si", "Si", "Si", "Si", "Si", "Si", "Si", "Si", "Si", "Si", "Si", "Si", "Si", "Si", "Si", "Si", "Si", "Si", "Si", "Si", "Si", "Si", "Si", "Si", "Si", "Si", "Si", "Si", "Si", "Si", "Si", "Si", "Si", "Si", "Si", "Si", "Si", "Si", "Si", "Si", "Si", "Si", "Si", "Si", "Pt", "Si", "Si", "Si", "Pt", "Pt", "Pt", "Si", "Pt", "Pt", "Si", "Pt", "Pt", "Pt", "Si", "Si", "Si", "Si", "Si", "Pt", "Pt", "Pt", "Pt", "Pt", "Pt", "Ti", "Ti", "Ti", "Pt", "Pt", "Pt", "Pt", "Pt", "Pt", "Pt", "Pt", "Pt", "Pt", "Pt", "Pt", "Pt", "Pt", "Pt", "Pt", "Pt", "Pt", "Ti", "Ti", "Ti", "Pt", "Pt", "Pt", "Pt", "Pt", "Pt"], "cartesian_positions_angstrom": [[-0.738, 4.285, -15.118], [-1.979, 1.785, -14.976], [0.416, 6.89, -14.944], [-4.421, 3.094, -14.933], [-1.988, 8.182, -14.828], [-4.474, 9.459, -14.806], [-5.885, 6.839, -14.716], [-7.18, 4.324, -14.711], [-3.203, 5.6, -14.722], [2.266, 7.548, -13.639], [-2.372, 10.163, -13.528], [-3.98, 7.531, -13.483], [-1.143, 5.673, -13.272], [0.983, 1.773, -12.807], [-3.542, 4.084, -12.838], [1.226, 5.349, -12.831], [0.25, 9.393, -12.708], [-1.174, 3.305, -12.536], [-1.901, 7.41, -11.969], [2.085, 7.78, -11.373], [-1.976, 10.03, -11.18], [-5.026, 4.973, -11.186], [-4.759, 7.745, -11.245], [0.423, 4.098, -10.927], [-3.149, 6.111, -10.49], [-4.217, 9.931, -10.573], [0.047, 1.854, -10.416], [0.038, 8.815, -10.345], [0.018, 6.274, -10.189], [-1.862, 1.854, -8.97], [-5.867, 5.696, -8.897], [-1.853, 9.647, -8.827], [1.888, 5.818, -8.778], [-1.708, 5.786, -8.711], [-5.744, 7.649, -7.54], [-1.909, 3.768, -7.535], [-1.937, 7.734, -7.456], [-5.732, 3.85, -7.462], [1.965, 7.743, -7.439], [0.019, 7.712, -6.112], [-3.802, 3.847, -6.122], [-3.866, 7.696, -6.116], [-7.664, 3.847, -6.097], [0.018, 3.825, -6.151], [0.0, 9.616, -4.76], [-3.846, 5.77, -4.76], [-3.846, 9.616, -4.76], [0.0, 1.923, -4.76], [0.0, 5.77, -4.76], [1.923, 5.77, -3.4], [-1.923, 1.923, -3.4], [-1.923, 5.77, -3.4], [-1.923, 9.616, -3.4], [-5.77, 5.77, -3.4], [1.923, 7.693, -2.04], [-1.923, 3.846, -2.04], [-1.923, 7.693, -2.04], [-5.77, 3.846, -2.04], [-5.77, 7.693, -2.04], [-3.846, 7.693, -0.68], [-7.693, 3.846, -0.68], [0.0, 3.846, -0.68], [0.0, 7.693, -0.68], [-3.846, 3.846, -0.68], [-3.846, 9.616, 0.68], [0.0, 1.923, 0.68], [0.0, 5.77, 0.68], [0.0, 9.616, 0.68], [-3.846, 5.77, 0.68], [-1.923, 5.77, 2.04], [-1.923, 9.616, 2.04], [-5.77, 5.77, 2.04], [1.923, 5.77, 2.04], [-1.923, 1.923, 2.04], [-1.923, 7.693, 3.4], [-5.77, 3.846, 3.4], [-5.77, 7.693, 3.4], [1.923, 7.693, 3.4], [-1.923, 3.846, 3.4], [0.0, 3.846, 4.76], [0.0, 7.693, 4.76], [-3.846, 3.846, 4.76], [-3.846, 7.693, 4.76], [-3.846, 11.539, 4.76], [-0.027, 5.754, 6.116], [0.095, 9.624, 6.135], [-3.879, 5.778, 6.15], [-3.761, 9.633, 6.122], [-0.01, 1.931, 6.129], [1.953, 5.766, 7.361], [-1.787, 9.74, 7.486], [-5.828, 5.94, 7.492], [-1.955, 5.648, 7.508], [-1.859, 1.746, 7.556], [-1.713, 7.676, 8.679], [1.766, 4.036, 8.904], [-5.718, 4.094, 8.92], [2.019, 7.429, 9.014], [-2.063, 4.472, 9.622], [-3.816, 7.325, 9.782], [-1.781, 2.086, 9.908], [-3.556, 10.582, 10.071], [0.051, 6.753, 10.182], [-3.986, 2.682, 10.496], [-1.979, 8.889, 10.782], [0.036, 4.414, 10.664], [-4.174, 5.068, 10.684], [0.524, 1.757, 10.737], [2.78, 7.648, 11.746], [-3.975, 7.499, 12.156], [-2.546, 1.669, 12.728], [-4.753, 3.002, 12.738], [1.206, 2.771, 12.731], [0.127, 7.161, 12.53], [-1.973, 8.282, 13.116], [-0.551, 4.532, 13.033], [-3.601, 5.309, 13.115], [-4.749, 9.531, 13.171], [-6.923, 4.215, 13.207], [-2.448, 3.534, 14.29], [-1.632, 6.314, 14.514], [2.404, 7.809, 14.513], [-2.793, 9.952, 14.684], [1.195, 4.981, 14.622], [-5.278, 5.032, 14.767], [-4.087, 7.504, 15.021], [-0.078, 2.444, 14.991], [-0.158, 8.846, 15.017], [-5.949, 6.924, 16.62], [-2.065, 8.13, 16.585], [-2.058, 1.831, 16.519], [-3.333, 5.614, 16.597], [0.509, 6.936, 16.533], [-7.246, 4.356, 16.626], [-4.665, 9.472, 16.607], [-4.598, 3.039, 16.577], [-0.776, 4.365, 16.533], [-2.65, 3.672, 18.542], [1.139, 4.954, 18.559], [-2.719, 10.075, 18.528], [2.42, 7.591, 18.587], [-5.3, 5.029, 18.555], [-1.426, 6.273, 18.568], [-4.007, 7.578, 18.62], [-0.103, 8.828, 18.554], [-0.149, 2.42, 18.631], [-2.015, 8.23, 20.242], [-2.093, 1.797, 20.342], [-5.9, 6.9, 20.34], [-3.395, 5.682, 20.402], [0.525, 6.922, 20.396], [-7.237, 4.385, 20.457], [-4.626, 9.44, 20.476], [-4.653, 3.044, 20.322], [-0.742, 4.278, 20.442]]}}], "notes_on_the_results": {"notes": ["in all of its cells the two crystals have mixed, so the interface isn't abrupt: the barrier there is that of the mixed layer found, and not of the contact's own crystal and face, and the interface energy includes the heat of that reaction, as far as this thin cell and short search let it go", "the search could add or remove atoms at the chemical potentials given, as if from a reservoir, and the interface energy includes what that gained; had the two crystals been their only source, with pure elements left over, the same cells would give −1.36 J/m², or less if those elements reacted in turn"]}, "run_times": ["structure search with the learned potential PET-MAD, 3 runs (155 to 210 atoms): 965 to 1,384 s each on 16 vCPUs (AMD EPYC).", "r²SCAN relaxation in our DFT code, 2 runs (155 to 156 atoms): 233 to 234 s each on 16 vCPUs (AMD EPYC).", "r²SCAN single point in our DFT code (156 atoms): 1,187 s on 16 vCPUs (AMD EPYC).", "r²SCAN single point in our DFT code (155 atoms): 379 s on 16 vCPUs (Intel Xeon)."]}